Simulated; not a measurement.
{"formula": "CrCo5As", "space_group": "P4/mmm", "property": "relaxed structure and formation energy", "method": {"name": "r²SCAN", "program": "dft", "known_error": "On magnetic metals in our tests, it missed measured formation enthalpies by 0.08 eV per atom and volumes by 2% on average. Its competing phases and elements may have used any of our builds. Put on one zero, their energies agreed within 0.13 meV per atom in nine of ten, but about one magnetic run in fifty ended in another state."}, "notes": ["A learned potential took the relaxation's first steps, and DFT finished it. No distortion of lower symmetry was looked for, except any that an order of spins or orbitals brings, so the crystal may be unstable against one.", "The hull is built from a list of measured and predicted phases of these elements, in the same method. Most of those were relaxed by a learned potential and then loosely by DFT, which in a few left the potential's cell as it was.", "In our tests the cohesive energies of 22 transition metals missed by 0.4 eV per atom on average, and a compound carries its elements' errors in proportion.", "The states at the Fermi level are averaged over about 0.1 eV.", "A label such as Co1 counts that element's sites, in the structure's order.", "Our list of phases has no other structure of this formula, so none was compared.", "r²SCAN puts the magnetic metals Cr, Fe and Co too low in energy beside many of their compounds, so one that has been made can seem unstable, most of all where that element is among its competing phases. In our tests, the formation energies of CoSb, Co₂P, Zr₂Co, HfCo₂, FeGe, FeSi and Cr₃Si lay about 0.1 to 0.2 eV per atom above measured ones, but those of Pt's alloys with Cr or Fe (CrPt₃, FePt, FePt₃ and Fe₃Pt) lay about as far below.", "r²SCAN can give a metal moments that are too large, or that the real one lacks, and can choose the wrong order."], "values": {"formation_energy_eV_per_atom": 0.162, "energy_above_hull_meV_per_atom": 278, "cohesive_energy_eV_per_atom": 4.12, "band_gap_eV": 0.0, "states_at_fermi_level_per_eV_per_atom": 0.8, "unenhanced_sommerfeld_coefficient_mJ_per_K2_per_mol_of_atoms": 1.89, "density_g_per_cm3": 8.36, "volume_Å3_per_atom": 11.96, "magnetic_order": "antiferromagnetic", "kind_of_order_is_decided_in_this_method": true, "net_moment_μB_per_formula_unit": 0.0, "dimensions_of_bonding": 3, "is_polar": false, "nearest_neighbours_Å": {"Co–As": 2.36, "Co–Co": 2.47, "Cr–Co": 2.47}, "neighbours": {"Cr": "12 Co (8 at 2.47 and 4 at 2.55 Å) [cuboctahedron]", "Co1": "8 Co at 2.47 Å and 4 Cr at 2.55 Å [cuboctahedron]", "Co2": "2 As at 2.36 Å, 2 Cr at 2.47 Å and 7 Co (2 at 2.47, 4 at 2.55 and 1 at 3.04 Å)", "As": "8 Co at 2.36 Å [AsCo₈ cube]"}, "shortest_distances_of_other_pairs_Å": {"Cr–Cr": 3.61}, "lowest_mixture_of_other_formulas": [{"formula": "Co", "share_of_atoms": 0.714}, {"formula": "CrAs", "space_group": "P6_3/mmc", "share_of_atoms": 0.286, "formation_energy_eV_per_atom": -0.404, "structure_is_from": "the Materials Project"}], "energy_above_that_mixture_meV_per_atom": 278}, "structure": {"cell": {"a": 3.612, "c": 6.419}, "sites": [["Cr", "1a", 0, 0, 0], ["Co", "1c", 0.5, 0.5, 0], ["Co", "4i", 0, 0.5, 0.2636], ["As", "1d", 0.5, 0.5, 0.5]], "relaxed_in": "r²SCAN", "before_relaxation": {"source": "a calculated one from the Alexandria database", "space_group": "P4/mmm", "cell": {"a": 3.609, "c": 6.308}, "sites": [["Cr", "1a", 0, 0, 0], ["Co", "1c", 0.5, 0.5, 0], ["Co", "4i", 0, 0.5, 0.2611], ["As", "1d", 0.5, 0.5, 0.5]]}}, "notes_on_the_results": {"notes": ["The formation energy is relative to antiferromagnetic bcc Cr, ferromagnetic fcc Co (lower in r²SCAN than its usual form) and black As (not its usual form)."]}, "run_times": {"relaxation_and_ground_state": ["The learned potential PET-OMat, first guess at the structure, which DFT may not use (7 atoms): 11 s on 4 vCPUs (AMD EPYC).", "r²SCAN single point (7 atoms, 128 k-points, spin-polarised): 2.2 min on 4 vCPUs (Intel Xeon).", "r²SCAN relaxation, 3 runs (spin-polarised): from 20 s (7 atoms, 486 k-points, 8 steps) to 40 s (14 atoms, 256 k-points, 6 steps) on 16 vCPUs (Intel Xeon), summing to 88 s.", "r²SCAN single point, 24 runs: from 9 s (7 atoms, 384 k-points, spin-polarised, light settings) to 59 s (14 atoms, 192 k-points, spin-polarised, light settings) on 4 vCPUs (Intel Xeon), summing to 11 min.", "r²SCAN single point, 4 runs (14 atoms, spin-polarised): from 14 s (200 k-points, light settings) to 34 s (576 k-points) on 16 vCPUs (Intel Xeon), summing to 91 s.", "r²SCAN single point with band energies (14 atoms, 576 k-points, bands at 149 k-points, spin-polarised): 47 s on 16 vCPUs (Intel Xeon).", "Together these used 1.9 vCPU-hours."]}}